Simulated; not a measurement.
{"formula": "OsTe2", "space_group": "Pnnm", "property": "Raman spectrum", "method": {"name": "harmonic modes at Γ, from force constants, Born charges and Raman tensors by perturbation theory in r²SCAN, with Placzek's formula for a powder's areas at 532 nm and 300 K, off resonance", "program": "The DFT code, with our own scripts for the modes, their symmetries and their areas", "known_error": "In our tests on 40 insulators, half of 110 measured Raman lines were met within 1.4%, and nine in ten within 7%; the line of largest area was the one that is measured strongest in 8 of 10 crystals (whose spectra we took from memory), and no efficiency was set against a measured one."}, "notes": ["Strongest means of largest area. Widths aren't calculated, and a narrow line may stand taller.", "Only a few kinds of bond are examined in naming a mode's motion, so it may also stretch others.", "The values leave out spin–orbit coupling."], "caution": "Some of these results are doubtful; see the notes after them.", "values": {"lines_allowed_by_symmetry": 6, "strongest_line_cm-1": 155, "strongest_line_percent_of_area": 75, "strongest_line_efficiency_1e-9_per_cm_per_sr": 21000, "total_efficiency_1e-9_per_cm_per_sr": 28000, "lines": [{"frequency_cm-1": 155, "symmetry": "Ag", "area_percent_of_strongest": 100, "kinetic_energy_and_motion": "Te 100%"}, {"frequency_cm-1": 156, "symmetry": "B2g", "area_percent_of_strongest": 1, "kinetic_energy_and_motion": "Te 100%"}, {"frequency_cm-1": 159, "symmetry": "B3g", "area_percent_of_strongest": 2, "kinetic_energy_and_motion": "Te 100%"}, {"frequency_cm-1": 188, "symmetry": "Ag", "area_percent_of_strongest": 21, "kinetic_energy_and_motion": "Te 100%; stretches Os–Te"}, {"frequency_cm-1": 189, "symmetry": "B1g", "area_percent_of_strongest": 6, "kinetic_energy_and_motion": "Te 100%"}, {"frequency_cm-1": 229, "symmetry": "B1g", "area_percent_of_strongest": 4, "kinetic_energy_and_motion": "Te 100%; stretches Os–Te"}], "optical_modes_by_where_symmetry_allows_them": {"Raman": "2Ag + 2B1g + B2g + B3g", "infrared": "B1u + 3B2u + 3B3u", "neither Raman nor infrared": "2Au"}, "mean_electronic_permittivity": 16.33}, "structure": {"cell": {"a": 5.32, "b": 6.436, "c": 4.072}, "sites": [["Os", "2a", 0, 0, 0], ["Te", "4g", 0.2224, 0.367, 0]], "relaxed_in": "r²SCAN", "starting_structure": "a calculated one from the Materials Cloud three-dimensional crystals database, as copied in the data set Massive Atomic Diversity"}, "ground_state": {"method": "r²SCAN", "program": "dft", "energy_above_hull_meV_per_atom": 0, "magnetic_order": "none"}, "notes_on_the_results": {"notes": ["In the vibration at 155 cm⁻¹, with the largest move of an atom taken as 0.1 Å, the first-order changes of length include +0.01 to +0.04 Å for Os–Te (2.64 to 2.66 Å long) and −0.19 to +0.03 Å for Te–Te (2.92 to 3.41 Å long, and changing most at 2.92).", "With a least direct gap of only 1.18 eV in r²SCAN, the Raman strengths are rough, and in our test a gap of 1.2 eV gave ZnO the wrong strongest line. They grow fast as a gap narrows, so any error in the gap shows in them, and a laser of 2.33 eV that is near the real gap, or above it, gives other strengths, by resonance.", "A separate calculation of its harmonic spectrum, by frozen waves, found no imaginary mode at its own wavevectors.", "The remaining notes are on the crystal's structure and ground state.", "Without spin–orbit coupling, a narrow gap in r²SCAN of a compound of Sb, Te, Hg or Tl can be too wide as well as too narrow."]}, "run_times": {"this_property": ["r²SCAN DFPT Γ-point phonons, permittivity and Born charges with their ground state (6 atoms, 160 k-points, further k-points of its own for the field's response): 35 s on 16 vCPUs (AMD EPYC).", "r²SCAN DFPT Raman tensors and χ⁽²⁾ with their ground state (6 atoms, 120 k-points, 560-point k-mesh for the density and further k-points of its own for the field's response): 95 s on 16 vCPUs (AMD EPYC).", "Together these used 35 vCPU-minutes."]}}